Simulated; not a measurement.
{"formula": "Mg4Ru2GeSi", "space_group": "P-6m2", "property": "relaxed structure and formation energy", "method": {"name": "r²SCAN", "program": "dft", "known_error": "On alloys and other crystals with few anions or none in our tests, it missed measured formation enthalpies by 0.05 eV per atom and volumes by 1.5% on average. Its competing phases and elements may have used any of our builds. Put on one zero, their energies agreed within 0.13 meV per atom in nine of ten, but about one magnetic run in fifty ended in another state."}, "notes": ["A learned potential took the relaxation's first steps, and DFT finished it. No distortion of lower symmetry was looked for, except any that an order of spins or orbitals brings, so the crystal may be unstable against one.", "The hull is built from a list of measured and predicted phases of these elements, in the same method. Most of those were relaxed by a learned potential and then loosely by DFT, which in a few left the potential's cell as it was.", "In our tests the cohesive energies of 22 transition metals missed by 0.4 eV per atom on average, and a compound carries its elements' errors in proportion.", "The states at the Fermi level are averaged over about 0.1 eV.", "A label such as Mg1 counts that element's sites, in the structure's order.", "Our list of phases has no other structure of this formula, so none was compared."], "structure": {"cell": {"a": 4.201, "c": 8.97}, "sites": [["Mg", "2g", 0, 0, 0.3352], ["Mg", "2h", "1/3", "2/3", 0.169], ["Ru", "1a", 0, 0, 0], ["Ru", "1d", "1/3", "2/3", 0.5], ["Ge", "1e", "2/3", "1/3", 0], ["Si", "1f", "2/3", "1/3", 0.5]], "relaxed_in": "r²SCAN", "before_relaxation": {"source": "a calculated one from the Open Quantum Materials Database", "space_group": "P-6m2", "cell": {"a": 4.237, "c": 8.941}, "sites": [["Mg", "2g", 0, 0, 0.3338], ["Mg", "2h", "1/3", "2/3", 0.1701], ["Ru", "1a", 0, 0, 0], ["Ru", "1d", "1/3", "2/3", 0.5], ["Ge", "1e", "2/3", "1/3", 0], ["Si", "1f", "2/3", "1/3", 0.5]]}}, "values": {"formation_energy_eV_per_atom": -0.297, "energy_above_hull_meV_per_atom": 66, "cohesive_energy_eV_per_atom": 3.8, "band_gap_eV": 0.0, "states_at_fermi_level_per_eV_per_atom": 0.55, "unenhanced_sommerfeld_coefficient_mJ_per_K2_per_mol_of_atoms": 1.3, "density_g_per_cm3": 4.85, "volume_Å3_per_atom": 17.14, "magnetic_order": "none", "dimensions_of_bonding": 3, "is_polar": false, "nearest_neighbours_Å": {"Ru–Ge": 2.43, "Ru–Si": 2.43, "Mg–Ru": 2.84, "Mg–Mg": 2.85}, "neighbours": {"Mg1": "4 Ru (3 at 2.84 and 1 at 3.01 Å), 3 Si at 2.84 Å and 4 Mg (3 at 2.85 and 1 at 2.96 Å)", "Mg2": "4 Mg (3 at 2.85 and 1 at 3.03 Å), 4 Ru (3 at 2.86 and 1 at 2.97 Å) and 3 Ge at 2.86 Å", "Ru1": "3 Ge at 2.43 Å and 8 Mg (6 at 2.86 and 2 at 3.01 Å)", "Ru2": "3 Si at 2.43 Å and 8 Mg (6 at 2.84 and 2 at 2.97 Å)", "Ge": "3 Ru at 2.43 Å and 6 Mg at 2.86 Å", "Si": "3 Ru at 2.43 Å and 6 Mg at 2.84 Å"}, "lowest_mixture_of_other_formulas": [{"formula": "Mg2Ge", "space_group": "Fm-3m", "share_of_atoms": 0.375, "formation_energy_eV_per_atom": -0.351, "structure_is_from": "the Materials Project"}, {"formula": "Mg3Ru2", "space_group": "P4_132", "share_of_atoms": 0.284, "formation_energy_eV_per_atom": -0.138, "structure_is_from": "the Materials Project"}, {"formula": "MgRuSi", "space_group": "Pnma", "share_of_atoms": 0.204, "formation_energy_eV_per_atom": -0.518, "structure_is_from": "OQMD"}, {"formula": "MgRu6Si5", "space_group": "Immm", "share_of_atoms": 0.136, "formation_energy_eV_per_atom": -0.632, "structure_is_from": "Alexandria"}], "energy_above_that_mixture_meV_per_atom": 66}, "notes_on_the_results": {"notes": ["The formation energy is relative to hcp Mg, hcp Ru, diamond Ge and diamond Si.", "No lower state came from starting with parallel or opposed spins."]}, "run_times": {"relaxation_and_ground_state": ["The learned potential PET-MAD, first guess at the structure, which DFT may not use (8 atoms): 13 s on 4 vCPUs (AMD EPYC).", "r²SCAN single point, 7 runs (8 atoms): from 9 s (324 k-points, light settings) to 18 s (324 k-points, spin-polarised, light settings) on 4 vCPUs (AMD EPYC), summing to 96 s.", "r²SCAN single point, 3 runs (16 atoms, spin-polarised, light settings): from 10 s (162 k-points) to 15 s (200 k-points) on 16 vCPUs (AMD EPYC), summing to 38 s.", "r²SCAN relaxation (8 atoms, 405 k-points, 6 steps): 18 s on 4 vCPUs (AMD EPYC).", "r²SCAN single point with band energies (8 atoms, 500 k-points, bands at 158 k-points): 26 s on 4 vCPUs (AMD EPYC).", "Together these used 20 vCPU-minutes."]}}